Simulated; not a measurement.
{"formula": "SrMgCu", "space_group": "C2/m", "property": "optical response and colour of a metal", "method": {"name": "r²SCAN", "program": "dft", "known_error": "In our tests on 21 metals, its reflectance near 633 nm missed the measured one by 4 percentage points in the median, but by 19 to 28 in copper, TiN and AuAl₂, and in an earlier test by 38 in VN."}, "notes": ["The spectrum is that of independent particles, without local fields or spin–orbit coupling. The free electrons' damping isn't calculated, but taken as 0.1 eV. The transitions between bands are smeared by 0.1 eV, and their lifetimes, which would smooth peaks and dips, are left out.", "A reflectance is a flat surface's at normal incidence, and the colour is that of its mirror reflection in daylight. They and ε are means over polarisations. The film is free-standing and has that mean ε, and the sunlight is AM1.5G. The sphere is far smaller than the wavelength, and a value for a range is a mean over photon energy.", "r²SCAN puts the filled d bands of Cu too high, so any transitions from them begin too low, in a true metal by some tenths of an eV.", "The lowest plasmon is taken as the first energy at which ε₁ rises through zero with an ε₂ under 2, or under 5 if that zero is sharp. The strongest peak of energy loss can lie far higher. Over 8 eV ε₁ often grazes zero, so the plasmon can be many eV wide, and another zero could have counted. Its energy hasn't been tested against measurement."], "structure": {"cell": {"a": 13.425, "b": 4.262, "c": 5.831, "beta": 102.73}, "sites": [["Sr", "4i", 0.1267, 0, 0.3131], ["Mg", "4i", 0.4032, 0, 0.2081], ["Cu", "4i", 0.2258, 0, 0.8895]], "relaxed_in": "r²SCAN", "starting_structure": "a calculated one from the Alexandria database"}, "values": {"unscreened_plasma_energy_of_free_electrons_eV": 4.12, "least_unscreened_plasma_energy_over_polarisations_eV": 3.16, "polarisation_of_plasmon_and_onset": "in the direction in which the crystal conducts best", "lowest_plasmon_eV": 8.78, "interband_onset_eV": null, "reflectance_percent": {"450 nm": 58, "550 nm": 63, "633 nm": 68, "650 nm": 68}, "permittivity_at_633_nm": {"ε1": -9.8, "ε2": 9.1}, "interband_ε2": {"0.5 eV": 84, "0.75 eV": 50, "1 eV": 27, "1.25 eV": 18, "1.5 eV": 12, "2 eV": 8.4, "3 eV": 5.0, "5 eV": 2.3}, "plasmonic_quality_−ε1/ε2_at_633_nm": 1.1, "colour_CIELAB": {"L*": 84, "a*": 3, "b*": 5, "C*": 6}, "sunlight_absorbed_by_an_opaque_piece_percent": 30, "daylight_through_a_10_nm_film_percent": 44, "width_of_hyperbolic_range_eV": 0.0, "absorption_of_a_small_sphere_in_water_um2_per_um3": {"400 to 700 nm": 34, "700 to 1350 nm": 5.4}, "mean_interband_ε2_from_800_to_2500_nm": 34}, "ground_state": {"method": "r²SCAN", "program": "dft", "energy_above_hull_meV_per_atom": 42, "magnetic_order": "none"}, "notes_on_the_results": {"notes": ["The free electrons' plasma energy is 4.12 eV (4.8 along b, 4.3 nearly perpendicular to the bc plane and 3.2 at 5° from c). The plasmon is given for light polarised in the direction in which the crystal conducts best. With the transitions between bands, the lowest plasmon lies at 8.78 eV, where that polarisation's ε₁ rises through zero and ε₂, with the free electrons' part, is 0.78.", "For light polarised in the direction in which the crystal conducts best, the ε₂ of the transitions between bands is already over 1 at 0.3 eV, the lowest energy that is looked at, so no onset is given. A clear window, in which it stays under 1 just above the plasmon, is looked for only where the plasmon lies under 5 eV.", "At 633 nm, by axis, ε is −12 + 8.3i along b, −11 + 9.2i at 43° from a and −5.6 + 9.8i at 30° from c. Depending on the polarisation, the reflectance runs from 59 to 75%, a contrast of 17 points by the unrounded values.", "Between 0.5 and 5 eV, a small sphere of it in water absorbs with its most prominent peak at 4.84 eV, where its cross-section for each volume is 135 μm² per μm³ and ε is −1.8 + 2.3i. The sphere's plasmon needs ε₁ near −3.5 and a small ε₂."]}, "run_times": {"this_property": ["r²SCAN single point with independent-particle optics (6 atoms, 420 k-points, 210-point k-mesh for the optics, 96 bands, k·p interpolation between the k-points): 88 s on 4 vCPUs (AMD EPYC)."]}}